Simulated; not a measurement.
{"conductor": "Cu (fcc)", "boundary": "Σ13 (510)[001] symmetric tilt boundary", "disorientation_deg": 22.6, "guest": "S", "series": ["The resistance that guests add to the Σ13 (510)[001] symmetric tilt boundary of Cu (fcc)", "The resistance that S adds to conductors' grain boundaries"], "method": "Landauer transmission at zero bias between two semi-infinite perfect crystals, from plane-wave PAW DFT in our DFT code, in r²SCAN, PBEsol and LAK (the meta-GGA of Lebeda, Aschebrock and Kümmel), all on one structure. The junction's potential comes from a slab of 138 atoms, with about 15 Å or more of each crystal, k-points that span 38 Å or more, a Gaussian smearing of 0.1 eV and no search for lower electronic states. Each crystal's potential comes from a bulk run of its own. The plane waves fade out smoothly around 450 eV in r²SCAN, 360 eV in PBEsol and 570 eV in LAK. The conductance per area, G, is averaged over the electrons' energies at 300 K, with the atoms at rest, and is summed over 220 inequivalent k-points in r²SCAN, which the program refined. With G₁ and G₂ the perfect crystals' ballistic conductances, the specific resistance is 1/G − (1/G₁ + 1/G₂)/2, a formula that takes the arriving electrons' directions to be randomised. 1 fΩ m² is 10⁻¹⁵ Ω m². Those sizes and methods are of the cell with 3.07 guests per nm². The clean boundary has the same cutoffs, in its own repeat.", "structure_found_by": "The clean boundary is flat, ordered and at 0 K. 1,031 trials on interatomic potentials, ranked by the learned potential PET-MAD, proposed its forms. r²SCAN relaxed the best in a periodic bicrystal, whose boundaries are about 12 Å apart, and this is the lowest that ended soundly, or the simplest that ties with it. It was then set between two perfect crystals at r²SCAN's lattice, which were held at the offset of that bicrystal's grains, and r²SCAN relaxed the 18 Å between them again, in a slab with about 7 Å or more of each. At 1.02 guests per nm², a learned potential proposed the guest's sites, r²SCAN relaxed 7 of them, and the lowest sound one was taken. Each denser cell starts from that site in a smaller repeat, with no new search, so it needn't be the lowest form at its coverage, and whether it would form wasn't calculated. Every cell was relaxed as a bicrystal with guests at one of its two boundaries, whose grains could part and slide, and then between perfect crystals as the clean one was. The guests are an ordered array, and not a random one. The dilute guest had no moment over 0.1 μB, so no cell has spin.", "tests": "On 15 ordered grain boundaries in 11 conductors, 25 Å of each crystal in the slab changed the resistance by at most 0.5%. Relaxing a region about 10 Å thicker around each of those boundaries changed its resistance by at most 2%. As a second code, SIESTA with TBtrans repeated 200 of our smaller ordered boundaries in PBEsol, on the same structures and by the same formula. Of those, 95 had a guest, and 183 were drawn at random. It gave no result on 2 more. Our DFT code's whole resistance differed from SIESTA's by a median 1.3%, and by at most 20%. In seven null tests, in which the guest was the host's own atom in a shaken supercell, the resistance came within 1.5% of the clean boundary's, and our margin for a real change is twice that. Without the refined run, what the guests add in the main method moved by a median 0.2% of the clean boundary's resistance, and by at most 3%, in 51 cells of 19 cases. A null test at copper's coherent twin was then 3.6% off, so without that run the margin is 7% at a boundary that reflects under a tenth.", "lab_check": "We found no usable measurement of what a known amount of an impurity adds to a boundary's resistance. On elemental metals' clean boundaries this method missed its lab check, as in earlier studies, since real polycrystals resisted up to several times as much.", "the_dilute_site": {"about": "In r²SCAN, PBEsol and RPBE, on r²SCAN's structures, scaled to each method's lattice, at a fixed length and at 0 K. A negative energy favours the boundary over the guest's lowest site in the bulk. In 20 tests, twice the area moved such an energy by about 0.04 eV on average (3 to 6% of the mean size), and by 0.2 eV at most. The lab check above isn't of these energies.", "sort": "in place of Cu", "distance_from_the_boundary's_plane_A": 1.23, "segregation_energy_eV": {"r²SCAN": -1.09, "PBEsol": -0.98, "RPBE": -0.9}}, "by_coverage": [{"guests_per_nm2": 1.02, "guests'_spacing_along_their_rows_and_between_those_A": [9.1, 10.8], "doubts": ["Some of these results are doubtful; see the notes after them."], "results": {"r²SCAN": {"specific_resistance_fOhm_m2": 0.235, "conductance_per_fOhm_m2": 0.8925, "perfect_crystal's_ballistic_conductance_per_fOhm_m2": 1.13, "percent_of_channels_reflected": 20.9, "program's_estimate_of_the_k_sum's_error_in_the_conductance_percent": 0.6}, "PBEsol": {"specific_resistance_fOhm_m2": 0.23, "conductance_per_fOhm_m2": 0.8983, "perfect_crystal's_ballistic_conductance_per_fOhm_m2": 1.13, "percent_of_channels_reflected": 20.7, "program's_estimate_of_the_k_sum's_error_in_the_conductance_percent": 0.6}, "LAK": {"specific_resistance_fOhm_m2": 0.241, "conductance_per_fOhm_m2": 0.8851, "perfect_crystal's_ballistic_conductance_per_fOhm_m2": 1.13, "percent_of_channels_reflected": 21.4, "program's_estimate_of_the_k_sum's_error_in_the_conductance_percent": 0.5}}, "clean_boundary's_specific_resistance_fOhm_m2": {"r²SCAN": 0.112, "PBEsol": 0.111, "LAK": 0.115}, "added_resistance_fOhm_m2": {"r²SCAN": 0.122, "PBEsol": 0.119, "LAK": 0.126}, "added_as_percent_of_the_clean": {"r²SCAN": 109, "PBEsol": 106, "LAK": 109}, "agreement": "All 3 methods with a value have it raise the resistance, by 106% to 109%.", "in_r²SCAN": {"guest's_neighbours_within_1.25_times_its_shortest_bonds_A": {"Cu": [2.28, 2.33, 2.37, 2.37, 2.41, 2.47, 2.59, 2.59]}, "widening_over_the_clean_boundary_A": 0.01, "grains'_slide_from_the_start_A": 0.04, "largest_change_in_a_distance_under_3.5_A_from_the_start_A": 0.04, "guest's_Bader_charge_e": -0.78}, "notes_on_the_results": {"doubts": ["In r²SCAN and PBEsol and LAK this cell or the clean one lacks the second, refined self-consistent run, so their difference is less sure."]}}, {"guests_per_nm2": 3.07, "guests'_spacing_along_their_rows_and_between_those_A": [3.6, 9.1], "doubts": ["Some of these results are doubtful; see the notes after them."], "results": {"r²SCAN": {"specific_resistance_fOhm_m2": 0.453, "conductance_per_fOhm_m2": 0.7474, "perfect_crystal's_ballistic_conductance_per_fOhm_m2": 1.13, "percent_of_channels_reflected": 33.8, "program's_estimate_of_the_k_sum's_error_in_the_conductance_percent": 0.4}, "PBEsol": {"specific_resistance_fOhm_m2": 0.425, "conductance_per_fOhm_m2": 0.7641, "perfect_crystal's_ballistic_conductance_per_fOhm_m2": 1.13, "percent_of_channels_reflected": 32.5, "program's_estimate_of_the_k_sum's_error_in_the_conductance_percent": 0.5}, "LAK": {"specific_resistance_fOhm_m2": 0.477, "conductance_per_fOhm_m2": 0.7331, "perfect_crystal's_ballistic_conductance_per_fOhm_m2": 1.13, "percent_of_channels_reflected": 34.9, "program's_estimate_of_the_k_sum's_error_in_the_conductance_percent": 0.4}}, "clean_boundary's_specific_resistance_fOhm_m2": {"r²SCAN": 0.112, "PBEsol": 0.111, "LAK": 0.115}, "added_resistance_fOhm_m2": {"r²SCAN": 0.34, "PBEsol": 0.314, "LAK": 0.361}, "added_as_percent_of_the_clean": {"r²SCAN": 304, "PBEsol": 282, "LAK": 313}, "agreement": "All 3 methods with a value have it raise the resistance, by 282% to 313%.", "in_r²SCAN": {"guest's_neighbours_within_1.25_times_its_shortest_bonds_A": {"Cu": [2.28, 2.29, 2.33, 2.38, 2.38, 2.57, 2.66, 2.66]}, "widening_over_the_clean_boundary_A": 0.03, "grains'_slide_from_the_start_A": 0.26, "largest_change_in_a_distance_under_3.5_A_from_the_start_A": 0.18, "guest's_Bader_charge_e": -0.78}, "notes_on_the_results": {"doubts": ["In r²SCAN and PBEsol and LAK this cell or the clean one lacks the second, refined self-consistent run, so their difference is less sure."]}}], "the_boundary": {"about": "In r²SCAN, for the clean boundary in the periodic bicrystal. A bond joins atoms within 3.05 Å. An atom is disturbed if its neighbours lie, as a root mean square, over a tenth of the shortest bond from their places in either grain.", "lattice_constants_A": [3.576, 3.576, 3.576], "energy_J_m2": 0.942, "excess_volume_A3_per_A2": 0.22, "repeat's_area_A2": 32.6, "the_boundary's_plane_is": "a mirror", "disturbed_atoms_per_nm2": 30.7, "net_bonds_missing_per_nm2": 6.1, "shortest_distances_A": {"bicrystal": {"Cu–Cu": 2.31}, "bulk": {"Cu–Cu": 2.53}}}, "structure_at_3.07_guests_per_nm2": {"guest's_place_among_the_atoms_between_counted_from_0": 23, "repeat_in_the_plane_A": [[3.5757, 0.0, 0.0], [0.0, 9.1162, 0.0]], "lower_crystal": {"fills_the_heights_below_A": 2.917, "vectors_A": [[-3.5757, 0.0, 0.0], [0.0, -9.1162, 0.0], [1.7878, -1.7531, 0.3506]], "atoms_A": [["Cu", 2.684, 5.46, 5.897]]}, "atoms_between_A": [["Cu", 2.684, 1.253, 3.088], ["Cu", 0.897, 8.611, 3.443], ["Cu", 2.684, 6.855, 3.809], ["Cu", 0.897, 5.113, 4.154], ["Cu", 2.684, 3.364, 4.483], ["Cu", 0.897, 1.608, 4.831], ["Cu", 2.684, 8.967, 5.189], ["Cu", 0.897, 7.21, 5.56], ["Cu", 2.684, 5.436, 5.928], ["Cu", 0.897, 3.698, 6.25], ["Cu", 2.684, 1.986, 6.577], ["Cu", 0.897, 0.243, 6.922], ["Cu", 2.684, 7.549, 7.292], ["Cu", 0.897, 5.751, 7.666], ["Cu", 2.684, 4.016, 8.08], ["Cu", 0.897, 2.359, 8.395], ["Cu", 2.684, 0.638, 8.643], ["Cu", 0.897, 7.949, 8.94], ["Cu", 2.684, 6.08, 9.41], ["Cu", 0.897, 4.288, 9.974], ["Cu", 2.684, 2.691, 10.346], ["Cu", 0.897, 0.976, 10.417], ["Cu", 2.684, 8.291, 10.558], ["S", 0.897, 6.356, 10.954], ["Cu", 0.897, 8.358, 12.144], ["Cu", 2.684, 1.002, 12.218], ["Cu", 0.897, 2.751, 12.265], ["Cu", 2.684, 4.41, 12.644], ["Cu", 0.897, 6.163, 13.225], ["Cu", 2.684, 7.997, 13.696], ["Cu", 0.897, 0.727, 13.993], ["Cu", 2.684, 2.446, 14.209], ["Cu", 0.897, 4.101, 14.512], ["Cu", 2.684, 5.821, 14.913], ["Cu", 0.897, 7.63, 15.323], ["Cu", 2.684, 0.332, 15.705], ["Cu", 0.897, 2.08, 16.032], ["Cu", 2.684, 3.785, 16.357], ["Cu", 0.897, 5.516, 16.685], ["Cu", 2.684, 7.281, 17.038], ["Cu", 0.897, 9.054, 17.416], ["Cu", 2.684, 1.699, 17.79], ["Cu", 0.897, 3.448, 18.13], ["Cu", 2.684, 5.194, 18.455], ["Cu", 0.897, 6.941, 18.8], ["Cu", 2.684, 8.69, 19.162], ["Cu", 0.897, 1.335, 19.521], ["Cu", 2.684, 3.096, 19.88], ["Cu", 0.897, 4.85, 20.221], ["Cu", 2.684, 6.596, 20.564], ["Cu", 0.897, 8.347, 20.917], ["Cu", 2.684, 0.986, 21.27]], "upper_crystal": {"fills_the_heights_above_A": 21.448, "vectors_A": [[3.5757, 0.0, 0.0], [0.0, 9.1162, 0.0], [-1.7878, 1.7531, 0.3506]], "atoms_A": [["Cu", 0.897, 3.442, 18.117]]}}, "run_times": ["r²SCAN relaxation between two leads, in our DFT code (92 atoms): 11 s on one H200.", "r²SCAN relaxation of a bicrystal and its third vector, in our DFT code, 2 runs (204 atoms): 11 to 14 s each on one H100.", "r²SCAN relaxation between two leads, in our DFT code, 2 runs (92 to 276 atoms): 246 to 553 s each on 32 vCPUs (AMD EPYC, Intel Xeon).", "r²SCAN transmission in our DFT code, 3 runs (138 to 414 atoms): 54 to 433 s each on one H100.", "PBEsol transmission in our DFT code, 3 runs (138 to 414 atoms): 64 to 429 s each on one H100.", "LAK transmission in our DFT code, 3 runs (138 to 414 atoms): 77 to 636 s each on one H100.", "r²SCAN relaxation of a bicrystal and its third vector, in our DFT code, 2 runs (68 atoms): 42 to 194 s each on 16 vCPUs (Intel Xeon, Intel Xeon 6975P-C)."]}